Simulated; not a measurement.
{"series": "Mg adatoms at steps of Pt", "what_changes": "the step", "about": "These values are gathered from the members' own records, and the series may have further members that aren't given here. A pair of members is compared in the methods that have both. The methods disagree on it if two put it in opposite orders, each by more than any stated margin, and it's otherwise too close to tell if one is within that margin. Signs are counted likewise. A percentage is null where the mean size is within the margin. Agreement between methods doesn't show that they're right.", "quantities": [{"quantity": "barrier for hopping along the step's foot, in eV", "methods_and_checks": ["Plane-wave PAW in the DFT code. Sites and paths were searched on a learned potential that was corrected to each member's first method, and were converged in every semilocal one, while any hybrid's values are single points. The steps lie only four to six rows apart, and wider terraces weren't tried. That, the slab's thinness and its k-mesh can each move a small value by a large part of itself. A barrier for hopping is the highest saddle on the lowest route that was found from the adatom's lowest site to a copy of it, less that site's energy. Against 5 measured barriers along steps, r²SCAN+rVV10's median error is 35% (0.27 eV), and against 10 measured Ehrlich–Schwoebel barriers it is 0.15 eV (120% of their mean size), with 0.68 eV the worst. PBEsol's are 39% and 136%, and RPBE's 30% and 98%. Always guessing the median measured value would err by 18% and 0.05 eV (44%), so both miss our marks. It was noticed afterwards that one measured descent probably counts from a trap at the step's brink. Counted so, r²SCAN+rVV10's median error falls to 0.10 eV (85%), which still misses. Real steps have kinks, at which descent can be easier."], "members": [{"member": "a B step (with a triangular microfacet) of Pt(111)", "note": "Its own record lists a doubt.", "PBEsol": 0.237, "r²SCAN+rVV10": 0.231, "RPBE": 0.21}, {"member": "a close-packed step of Pt(100)", "note": "Its own record lists a doubt.", "r²SCAN+rVV10": 0.467, "PBEsol": 0.454, "RPBE": 0.432}, {"member": "an A step (with a square microfacet) of Pt(111)", "note": "Its own record lists a doubt.", "PBEsol": 0.439, "r²SCAN+rVV10": 0.437, "RPBE": 0.423}], "agreement": {"margin": 0.02, "all methods": {"on_each_member's_sign": {"agree": 3, "disagree": 0}, "on_each_pair's_order": {"agree": 2, "disagree": 0, "too_close_to_tell": 1}}, "r²SCAN+rVV10 against PBEsol": {"on_each_member's_sign": {"agree": 3, "disagree": 0}, "on_each_pair's_order": {"agree": 2, "disagree": 0, "too_close_to_tell": 1}, "mean_difference": 0.00167, "mean_absolute_difference_as_percent_of_the_mean_size": 1.9, "mean_absolute_difference_in_changes_between_members_as_percent_of_their_mean_size": 8.8}, "RPBE against PBEsol": {"on_each_member's_sign": {"agree": 3, "disagree": 0}, "on_each_pair's_order": {"agree": 2, "disagree": 0, "too_close_to_tell": 1}, "mean_difference": -0.0217, "mean_absolute_difference_as_percent_of_the_mean_size": 5.8, "mean_absolute_difference_in_changes_between_members_as_percent_of_their_mean_size": 5.1}}}, {"quantity": "Ehrlich–Schwoebel barrier, by a hop, in eV", "methods_and_checks": ["Plane-wave PAW in the DFT code. Sites and paths were searched on a learned potential that was corrected to each member's first method, and were converged in every semilocal one, while any hybrid's values are single points. The steps lie only four to six rows apart, and wider terraces weren't tried. That, the slab's thinness and its k-mesh can each move a small value by a large part of itself. An Ehrlich–Schwoebel barrier is the descent's saddle less that of the terrace's hop. Against 5 measured barriers along steps, r²SCAN+rVV10's median error is 35% (0.27 eV), and against 10 measured Ehrlich–Schwoebel barriers it is 0.15 eV (120% of their mean size), with 0.68 eV the worst. PBEsol's are 39% and 136%, and RPBE's 30% and 98%. Always guessing the median measured value would err by 18% and 0.05 eV (44%), so both miss our marks. It was noticed afterwards that one measured descent probably counts from a trap at the step's brink. Counted so, r²SCAN+rVV10's median error falls to 0.10 eV (85%), which still misses. Real steps have kinks, at which descent can be easier."], "members": [{"member": "a B step (with a triangular microfacet) of Pt(111)", "note": "Its own record lists a doubt.", "PBEsol": 0.412, "r²SCAN+rVV10": 0.455, "RPBE": 0.375}, {"member": "a close-packed step of Pt(100)", "note": "Its own record lists a doubt.", "r²SCAN+rVV10": 0.293, "PBEsol": 0.285, "RPBE": 0.222}, {"member": "an A step (with a square microfacet) of Pt(111)", "note": "Its own record lists a doubt.", "PBEsol": 0.286, "r²SCAN+rVV10": 0.336, "RPBE": 0.256}], "agreement": {"margin": 0.02, "all methods": {"on_each_member's_sign": {"agree": 3, "disagree": 0}, "on_each_pair's_order": {"agree": 2, "disagree": 0, "too_close_to_tell": 1}}, "r²SCAN+rVV10 against PBEsol": {"on_each_member's_sign": {"agree": 3, "disagree": 0}, "on_each_pair's_order": {"agree": 2, "disagree": 0, "too_close_to_tell": 1}, "mean_difference": 0.0337, "mean_absolute_difference_as_percent_of_the_mean_size": 10.3, "mean_absolute_difference_in_changes_between_members_as_percent_of_their_mean_size": 33.1}, "RPBE against PBEsol": {"on_each_member's_sign": {"agree": 3, "disagree": 0}, "on_each_pair's_order": {"agree": 2, "disagree": 0, "too_close_to_tell": 1}, "mean_difference": -0.0433, "mean_absolute_difference_as_percent_of_the_mean_size": 13.2, "mean_absolute_difference_in_changes_between_members_as_percent_of_their_mean_size": 26.0}}}, {"quantity": "Ehrlich–Schwoebel barrier, by exchange, in eV", "methods_and_checks": ["Plane-wave PAW in the DFT code. Sites and paths were searched on a learned potential that was corrected to each member's first method, and were converged in every semilocal one, while any hybrid's values are single points. The steps lie only four to six rows apart, and wider terraces weren't tried. That, the slab's thinness and its k-mesh can each move a small value by a large part of itself. An Ehrlich–Schwoebel barrier is the descent's saddle less that of the terrace's hop. Against 5 measured barriers along steps, r²SCAN+rVV10's median error is 35% (0.27 eV), and against 10 measured Ehrlich–Schwoebel barriers it is 0.15 eV (120% of their mean size), with 0.68 eV the worst. PBEsol's are 39% and 136%, and RPBE's 30% and 98%. Always guessing the median measured value would err by 18% and 0.05 eV (44%), so both miss our marks. It was noticed afterwards that one measured descent probably counts from a trap at the step's brink. Counted so, r²SCAN+rVV10's median error falls to 0.10 eV (85%), which still misses. Real steps have kinks, at which descent can be easier."], "members": [{"member": "a B step (with a triangular microfacet) of Pt(111)", "note": "Its own record lists a doubt.", "PBEsol": 0.781, "r²SCAN+rVV10": 0.697, "RPBE": 0.621}, {"member": "a close-packed step of Pt(100)", "note": "Its own record lists a doubt.", "r²SCAN+rVV10": 0.473, "PBEsol": 0.592, "RPBE": 0.266}, {"member": "an A step (with a square microfacet) of Pt(111)", "note": "Its own record lists a doubt.", "PBEsol": 0.63, "r²SCAN+rVV10": 0.596, "RPBE": 0.412}], "agreement": {"margin": 0.02, "all methods": {"on_each_member's_sign": {"agree": 3, "disagree": 0}, "on_each_pair's_order": {"agree": 3, "disagree": 0}}, "r²SCAN+rVV10 against PBEsol": {"on_each_member's_sign": {"agree": 3, "disagree": 0}, "on_each_pair's_order": {"agree": 3, "disagree": 0}, "mean_difference": -0.079, "mean_absolute_difference_as_percent_of_the_mean_size": 11.8, "mean_absolute_difference_in_changes_between_members_as_percent_of_their_mean_size": 45.0}, "RPBE against PBEsol": {"on_each_member's_sign": {"agree": 3, "disagree": 0}, "on_each_pair's_order": {"agree": 3, "disagree": 0}, "mean_difference": -0.235, "mean_absolute_difference_as_percent_of_the_mean_size": 35.1, "mean_absolute_difference_in_changes_between_members_as_percent_of_their_mean_size": 87.8}}}, {"quantity": "energy at the step's foot, from the terrace, in eV", "methods_and_checks": ["Plane-wave PAW in the DFT code. Sites and paths were searched on a learned potential that was corrected to each member's first method, and were converged in every semilocal one, while any hybrid's values are single points. The steps lie only four to six rows apart, and wider terraces weren't tried. That, the slab's thinness and its k-mesh can each move a small value by a large part of itself. It is negative where the step's foot binds the adatom more strongly than the terrace does. It wasn't checked against measurements."], "members": [{"member": "a B step (with a triangular microfacet) of Pt(111)", "note": "Its own record lists a doubt.", "PBEsol": -0.7, "r²SCAN+rVV10": -0.688, "RPBE": -0.613}, {"member": "a close-packed step of Pt(100)", "note": "Its own record lists a doubt.", "r²SCAN+rVV10": -0.332, "PBEsol": -0.326, "RPBE": -0.291}, {"member": "an A step (with a square microfacet) of Pt(111)", "note": "Its own record lists a doubt.", "PBEsol": -0.952, "r²SCAN+rVV10": -0.96, "RPBE": -0.859}], "agreement": {"margin": 0.02, "all methods": {"on_each_member's_sign": {"agree": 3, "disagree": 0}, "on_each_pair's_order": {"agree": 3, "disagree": 0}}, "r²SCAN+rVV10 against PBEsol": {"on_each_member's_sign": {"agree": 3, "disagree": 0}, "on_each_pair's_order": {"agree": 3, "disagree": 0}, "mean_difference": -0.000667, "mean_absolute_difference_as_percent_of_the_mean_size": 1.3, "mean_absolute_difference_in_changes_between_members_as_percent_of_their_mean_size": 3.2}, "RPBE against PBEsol": {"on_each_member's_sign": {"agree": 3, "disagree": 0}, "on_each_pair's_order": {"agree": 3, "disagree": 0}, "mean_difference": 0.0717, "mean_absolute_difference_as_percent_of_the_mean_size": 10.9, "mean_absolute_difference_in_changes_between_members_as_percent_of_their_mean_size": 9.3}}}, {"quantity": "adsorption energy at the step's foot, in eV", "methods_and_checks": ["Plane-wave PAW in the DFT code. Sites and paths were searched on a learned potential that was corrected to each member's first method, and were converged in every semilocal one, while any hybrid's values are single points. The steps lie only four to six rows apart, and wider terraces weren't tried. That, the slab's thinness and its k-mesh can each move a small value by a large part of itself. An adsorption energy is from the clean slab and the free atom, and is negative where the atom binds. Against 26 measured adsorption energies of metal atoms, nearly all on metals, r²SCAN+rVV10's median error is 26% (0.53 eV; always guessing the measured median gives 15%), and it binds too strongly in 21. That misses our mark of 10%."], "members": [{"member": "a B step (with a triangular microfacet) of Pt(111)", "note": "Its own record lists a doubt.", "PBEsol": -3.89, "r²SCAN+rVV10": -4.093, "RPBE": -3.174}, {"member": "a close-packed step of Pt(100)", "note": "Its own record lists a doubt.", "r²SCAN+rVV10": -4.401, "PBEsol": -4.164, "RPBE": -3.443}, {"member": "an A step (with a square microfacet) of Pt(111)", "note": "Its own record lists a doubt.", "PBEsol": -4.161, "r²SCAN+rVV10": -4.36, "RPBE": -3.445}], "agreement": {"margin": 0.02, "all methods": {"on_each_member's_sign": {"agree": 3, "disagree": 0}, "on_each_pair's_order": {"agree": 2, "disagree": 0, "too_close_to_tell": 1}}, "r²SCAN+rVV10 against PBEsol": {"on_each_member's_sign": {"agree": 3, "disagree": 0}, "on_each_pair's_order": {"agree": 2, "disagree": 0, "too_close_to_tell": 1}, "mean_difference": -0.213, "mean_absolute_difference_as_percent_of_the_mean_size": 5.2, "mean_absolute_difference_in_changes_between_members_as_percent_of_their_mean_size": 13.9}, "RPBE against PBEsol": {"on_each_member's_sign": {"agree": 3, "disagree": 0}, "on_each_pair's_order": {"agree": 2, "disagree": 0, "too_close_to_tell": 1}, "mean_difference": 0.718, "mean_absolute_difference_as_percent_of_the_mean_size": 17.6, "mean_absolute_difference_in_changes_between_members_as_percent_of_their_mean_size": 1.8}}}]}